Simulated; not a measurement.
{"material": "amorphous Be₀.₉Hf₀.₁O₁.₁ on Si", "family": "amorphous insulators on silicon, germanium and other cubic channels", "design": {"channel": "Si", "host": "Be", "guest": "Hf", "share": 0.1, "nitrogen": 0}, "what": "one cell of amorphous Be₀.₉Hf₀.₁O₁.₁", "formula": "Be60Hf7O74", "method": "Quenched from the melt with the learned potential PET-MAD, which also gave the vibrations, and relaxed with its cell in r²SCAN (our DFT code). The gap with vibrations is from one snapshot, so its difference from the gap at rest is noisy. A gap is at Γ. It passes over one filled level for every 20 anions, and up to as many empty ones that are spread over fewer than ten atoms. The optical permittivity is from r²SCAN in VASP.", "check_against_measurements": {"summary": "This method failed its check, against internal photoemission from one group on 12 channels and photoemission from seven groups on silicon. Between channels, a change in the insulator's conduction edge over the channel's valence edge was 0.68 eV off (root mean square), where 0.5 was allowed and predicting no change gives 0.70. A change of insulator was 0.69 eV off for electrons, against 0.64, and 0.87 for holes, against 0.92. Without silica, both were about twice as far off as predicting no change. Against internal photoemission, the conduction edges of insulators other than silica lay 0.5 eV too low on silicon, on average, and 0.5 eV too high on germanium. Barriers for holes were 0.7 eV too high on average, and Al₂O₃'s and HfO₂'s on silicon 0.9 to 2.3 eV too high. Nine of the alloy channels weren't compared, SiGe among them. The channel's gap, which the barrier for electrons subtracts, is unchecked, as are the density, the permittivity and the bonds.", "properties": {}}, "caveats": ["By our own rule, a cell is partly crystallised if its cations' strongest Bragg peak is over half a perfect crystal's. Glassy ones have 0.15 to 0.4 of it, and some lie between.", "The hybrid's gaps of these glasses can miss those of real films by about 2 eV either way. Silica's is 9.9 eV against a measured 8.9 (Afanas'ev and Stesmans, 2000)."], "quench_ps": 14.7, "partly_crystallised": false, "density_g_cm3": 3.709, "optical_permittivity_zz": 2.888, "gap_ev": {"r2scan": 5.371, "hse06": 6.512, "dielectric_dependent_pbe0": 8.222, "dielectric_dependent_pbe0_with_vibrations": 7.757}, "cations": {"Be": {"anions_around": 3.433, "median_bond_angstrom": 1.589}, "Hf": {"anions_around": 6.286, "median_bond_angstrom": 2.114}}, "largest_force_left_ev_angstrom": 0.036, "structure_from_learned_potential": {"lattice_angstrom": [[10.991, 0.0, 0.0], [0.0, 10.991, 0.0], [0.0, 0.0, 10.991]], "sites_fractional": [["O", 0.6503, 0.1856, 0.1298], ["O", 0.691, 0.8896, 0.7992], ["O", 0.1491, 0.6783, 0.2344], ["O", 0.5452, 0.8625, 0.1775], ["Be", 0.316, 0.3332, 0.2425], ["Be", 0.5381, 0.5842, 0.6656], ["O", 0.3937, 0.5454, 0.6905], ["Be", 0.3612, 0.399, 0.6929], ["Be", 0.515, 0.2804, 0.1159], ["O", 0.9054, 0.2032, 0.769], ["O", 0.546, 0.7724, 0.9492], ["Hf", 0.9757, 0.264, 0.9313], ["O", 0.7581, 0.5818, 0.9639], ["Be", 0.0548, 0.6755, 0.6016], ["O", 0.3328, 0.8189, 0.0782], ["O", 0.364, 0.76, 0.568], ["O", 0.523, 0.9456, 0.6231], ["O", 0.1189, 0.1506, 0.5622], ["Be", 0.793, 0.205, 0.6627], ["Be", 0.9735, 0.8904, 0.927], ["O", 0.2823, 0.9761, 0.4563], ["Be", 0.6681, 0.9617, 0.6558], ["Be", 0.6957, 0.8648, 0.1831], ["Hf", 0.2484, 0.377, 0.0002], ["Be", 0.8535, 0.6875, 0.0148], ["O", 0.2518, 0.5763, 0.433], ["Hf", 0.8174, 0.7725, 0.7113], ["Be", 0.4378, 0.7047, 0.0182], ["O", 0.7878, 0.3193, 0.9451], ["O", 0.1505, 0.2773, 0.8885], ["O", 0.5881, 0.3956, 0.0695], ["Be", 0.6087, 0.4087, 0.6432], ["Be", 0.503, 0.754, 0.2602], ["Be", 0.2228, 0.4411, 0.4236], ["Be", 0.4474, 0.1415, 0.3117], ["O", 0.5577, 0.7219, 0.6996], ["Be", 0.6273, 0.0636, 0.062], ["O", 0.3878, 0.5957, 0.9344], ["O", 0.606, 0.7292, 0.3785], ["O", 0.5031, 0.6341, 0.1424], ["Be", 0.3136, 0.1463, 0.1089], ["O", 0.8809, 0.2144, 0.5392], ["O", 0.3681, 0.7435, 0.3039], ["O", 0.5888, 0.5144, 0.5378], ["Be", 0.6915, 0.8367, 0.4343], ["O", 0.7438, 0.3525, 0.6525], ["Be", 0.2241, 0.0517, 0.566], ["Be", 0.4246, 0.0278, 0.8948], ["O", 0.4546, 0.2696, 0.2456], ["O", 0.1041, 0.9104, 0.9601], ["Be", 0.9518, 0.1753, 0.3191], ["Be", 0.5949, 0.5845, 0.4085], ["O", 0.9575, 0.0079, 0.6551], ["O", 0.9732, 0.5254, 0.2697], ["O", 0.6648, 0.3056, 0.352], ["O", 0.069, 0.1029, 0.294], ["O", 0.4681, 0.5309, 0.3469], ["Be", 0.2753, 0.8652, 0.5367], ["O", 0.8501, 0.6965, 0.3941], ["Be", 0.9954, 0.4038, 0.3686], ["O", 0.4021, 0.2432, 0.0258], ["Be", 0.2511, 0.7821, 0.2097], ["O", 0.4884, 0.3252, 0.6177], ["Be", 0.7785, 0.9185, 0.9211], ["O", 0.2494, 0.7212, 0.7744], ["Be", 0.9858, 0.1329, 0.584], ["Be", 0.4237, 0.9379, 0.135], ["Be", 0.8406, 0.9842, 0.3295], ["Be", 0.324, 0.6662, 0.6695], ["O", 0.1913, 0.9159, 0.6469], ["O", 0.1615, 0.536, 0.9085], ["O", 0.1881, 0.9042, 0.2533], ["Be", 0.2638, 0.6307, 0.8798], ["O", 0.892, 0.0025, 0.8927], ["O", 0.2536, 0.0488, 0.0336], ["Hf", 0.7737, 0.4628, 0.8212], ["Be", 0.4492, 0.5072, 0.8368], ["Be", 0.9126, 0.0651, 0.7735], ["O", 0.7045, 0.5462, 0.3071], ["Be", 0.7123, 0.1967, 0.2686], ["Be", 0.9474, 0.4048, 0.1773], ["Be", 0.5746, 0.8796, 0.032], ["O", 0.3125, 0.3455, 0.3877], ["Be", 0.1159, 0.0413, 0.02], ["O", 0.5891, 0.4874, 0.7743], ["Be", 0.5841, 0.7914, 0.82], ["O", 0.8245, 0.1207, 0.3016], ["Be", 0.2575, 0.9115, 0.9837], ["Hf", 0.4965, 0.1275, 0.6309], ["Be", 0.0899, 0.2012, 0.1906], ["Be", 0.3677, 0.6343, 0.3903], ["Be", 0.8725, 0.5609, 0.368], ["O", 0.0367, 0.4014, 0.0609], ["O", 0.7521, 0.7257, 0.1583], ["O", 0.2237, 0.2514, 0.1599], ["Be", 0.2565, 0.8623, 0.7665], ["Be", 0.828, 0.3409, 0.531], ["O", 0.8044, 0.602, 0.7049], ["O", 0.381, 0.0457, 0.2329], ["O", 0.9586, 0.9109, 0.3567], ["O", 0.9931, 0.3005, 0.2668], ["O", 0.0928, 0.4141, 0.464], ["O", 0.4762, 0.1388, 0.8211], ["O", 0.7094, 0.9452, 0.0496], ["Be", 0.7177, 0.3158, 0.069], ["Be", 0.0497, 0.9058, 0.6536], ["O", 0.7274, 0.9069, 0.3176], ["Be", 0.7546, 0.407, 0.3139], ["Be", 0.0238, 0.5206, 0.982], ["Hf", 0.6685, 0.5509, 0.1168], ["O", 0.9606, 0.4611, 0.8518], ["Be", 0.7407, 0.6965, 0.3026], ["Be", 0.4178, 0.5413, 0.2079], ["O", 0.0863, 0.5539, 0.662], ["O", 0.7974, 0.3945, 0.169], ["Be", 0.0754, 0.5156, 0.7935], ["O", 0.7381, 0.8599, 0.5676], ["Be", 0.2165, 0.229, 0.6221], ["O", 0.9772, 0.632, 0.0554], ["O", 0.8668, 0.7915, 0.9153], ["O", 0.995, 0.779, 0.6781], ["O", 0.0712, 0.7196, 0.4685], ["O", 0.3816, 0.3753, 0.843], ["O", 0.336, 0.9273, 0.8561], ["O", 0.3206, 0.4565, 0.1611], ["O", 0.4917, 0.1588, 0.4425], ["Be", 0.2837, 0.9786, 0.3185], ["O", 0.0272, 0.1451, 0.061], ["Be", 0.4311, 0.2498, 0.8873], ["Be", 0.1281, 0.4409, 0.5935], ["O", 0.688, 0.1053, 0.6601], ["Be", 0.486, 0.813, 0.6182], ["Hf", 0.494, 0.3488, 0.4255], ["O", 0.2337, 0.3649, 0.6434], ["O", 0.8571, 0.4287, 0.4255], ["O", 0.3175, 0.1341, 0.6386], ["O", 0.4996, 0.0075, 0.0188], ["Be", 0.9599, 0.7819, 0.4053], ["Be", 0.0365, 0.6214, 0.1821], ["Be", 0.0736, 0.9663, 0.2991], ["Be", 0.1529, 0.6564, 0.3737]]}, "structure_after_r2scan": {"lattice_angstrom": [[11.108, 0.088, -0.099], [0.088, 11.081, -0.031], [-0.099, -0.031, 10.819]], "sites_fractional": [["O", 0.6509, 0.1864, 0.1274], ["O", 0.6887, 0.8871, 0.8021], ["O", 0.1499, 0.6783, 0.2345], ["O", 0.5435, 0.8608, 0.1809], ["Be", 0.3194, 0.3335, 0.2418], ["Be", 0.5369, 0.584, 0.6666], ["O", 0.394, 0.5463, 0.6885], ["Be", 0.3629, 0.4006, 0.6915], ["Be", 0.5169, 0.2811, 0.1139], ["O", 0.9023, 0.1995, 0.7706], ["O", 0.5449, 0.7719, 0.9497], ["Hf", 0.9769, 0.2671, 0.9288], ["O", 0.7581, 0.5833, 0.9654], ["Be", 0.0575, 0.6792, 0.6047], ["O", 0.333, 0.8201, 0.0768], ["O", 0.362, 0.7652, 0.5691], ["O", 0.5236, 0.9453, 0.6213], ["O", 0.1164, 0.1558, 0.5667], ["Be", 0.7895, 0.2034, 0.6623], ["Be", 0.9735, 0.8882, 0.9281], ["O", 0.2788, 0.9802, 0.4553], ["Be", 0.6672, 0.9613, 0.6591], ["Be", 0.6927, 0.8616, 0.1889], ["Hf", 0.2481, 0.3753, 0.9981], ["Be", 0.8546, 0.6836, 0.0142], ["O", 0.2546, 0.5767, 0.4365], ["Hf", 0.8195, 0.7738, 0.7146], ["Be", 0.4361, 0.7072, 0.0166], ["O", 0.7897, 0.3232, 0.945], ["O", 0.1491, 0.2797, 0.8829], ["O", 0.5881, 0.3963, 0.0691], ["Be", 0.6069, 0.4073, 0.6469], ["Be", 0.5021, 0.7521, 0.2614], ["Be", 0.2281, 0.4417, 0.4246], ["Be", 0.4475, 0.1427, 0.3106], ["O", 0.5548, 0.7213, 0.6984], ["Be", 0.6262, 0.0627, 0.0627], ["O", 0.3855, 0.5991, 0.9324], ["O", 0.6071, 0.729, 0.3834], ["O", 0.5019, 0.6338, 0.142], ["Be", 0.3143, 0.1455, 0.1079], ["O", 0.8768, 0.214, 0.5398], ["O", 0.3683, 0.7413, 0.3038], ["O", 0.5872, 0.512, 0.5395], ["Be", 0.6879, 0.8396, 0.4376], ["O", 0.7418, 0.3524, 0.6531], ["Be", 0.2213, 0.0559, 0.5671], ["Be", 0.4207, 0.0271, 0.8946], ["O", 0.4576, 0.2697, 0.2447], ["O", 0.1047, 0.9108, 0.9568], ["Be", 0.9527, 0.1705, 0.3099], ["Be", 0.5938, 0.584, 0.4108], ["O", 0.9586, 0.0104, 0.6529], ["O", 0.9774, 0.523, 0.2713], ["O", 0.6707, 0.3066, 0.3543], ["O", 0.0704, 0.0994, 0.2896], ["O", 0.4676, 0.5314, 0.3467], ["Be", 0.2732, 0.8697, 0.5355], ["O", 0.8539, 0.6927, 0.3976], ["Be", 0.9981, 0.3975, 0.369], ["O", 0.4013, 0.2419, 0.0253], ["Be", 0.2517, 0.7815, 0.2092], ["O", 0.4895, 0.3247, 0.6193], ["Be", 0.777, 0.9155, 0.9246], ["O", 0.2447, 0.7197, 0.7704], ["Be", 0.9844, 0.1365, 0.5868], ["Be", 0.4237, 0.937, 0.1363], ["Be", 0.8395, 0.9828, 0.329], ["Be", 0.3253, 0.6679, 0.6673], ["O", 0.1882, 0.9182, 0.6456], ["O", 0.1605, 0.5357, 0.9081], ["O", 0.1884, 0.9039, 0.2496], ["Be", 0.2603, 0.6302, 0.878], ["O", 0.8883, 0.996, 0.8905], ["O", 0.2542, 0.0504, 0.0282], ["Hf", 0.7733, 0.4654, 0.8205], ["Be", 0.448, 0.5084, 0.8381], ["Be", 0.9095, 0.0621, 0.7733], ["O", 0.6983, 0.5441, 0.3102], ["Be", 0.7146, 0.1972, 0.2683], ["Be", 0.9469, 0.4049, 0.1768], ["Be", 0.5737, 0.8788, 0.0329], ["O", 0.3183, 0.3471, 0.3887], ["Be", 0.118, 0.0416, 0.0151], ["O", 0.5883, 0.4884, 0.7777], ["Be", 0.5841, 0.7902, 0.8197], ["O", 0.8266, 0.1183, 0.2969], ["Be", 0.2584, 0.9117, 0.9814], ["Hf", 0.496, 0.126, 0.6297], ["Be", 0.0939, 0.2006, 0.1896], ["Be", 0.3676, 0.6325, 0.3892], ["Be", 0.8888, 0.5603, 0.377], ["O", 0.0376, 0.4019, 0.0622], ["O", 0.7475, 0.7229, 0.1655], ["O", 0.2257, 0.2511, 0.1608], ["Be", 0.2542, 0.8601, 0.7644], ["Be", 0.8246, 0.3398, 0.5299], ["O", 0.8026, 0.6055, 0.7065], ["O", 0.3784, 0.0476, 0.2324], ["O", 0.9584, 0.9081, 0.3498], ["O", 0.9928, 0.2969, 0.2648], ["O", 0.099, 0.4142, 0.4598], ["O", 0.4734, 0.1365, 0.8222], ["O", 0.707, 0.9426, 0.0532], ["Be", 0.7179, 0.319, 0.0678], ["Be", 0.0487, 0.9074, 0.6533], ["O", 0.7255, 0.9099, 0.3227], ["Be", 0.7564, 0.4101, 0.3162], ["Be", 0.0243, 0.5189, 0.9821], ["Hf", 0.6667, 0.5522, 0.1177], ["O", 0.9602, 0.4612, 0.8498], ["Be", 0.7399, 0.6883, 0.3097], ["Be", 0.4182, 0.5413, 0.2052], ["O", 0.0807, 0.554, 0.6601], ["O", 0.7982, 0.3968, 0.1704], ["Be", 0.0729, 0.5154, 0.7926], ["O", 0.7384, 0.8618, 0.5709], ["Be", 0.2167, 0.2331, 0.6219], ["O", 0.9775, 0.6293, 0.056], ["O", 0.8675, 0.7897, 0.9198], ["O", 0.9949, 0.7821, 0.6802], ["O", 0.0735, 0.7214, 0.4692], ["O", 0.3832, 0.3768, 0.8435], ["O", 0.3355, 0.9256, 0.8529], ["O", 0.3224, 0.4556, 0.1591], ["O", 0.4965, 0.159, 0.4412], ["Be", 0.2797, 0.9831, 0.3156], ["O", 0.0311, 0.1463, 0.0556], ["Be", 0.4308, 0.2495, 0.8862], ["Be", 0.1293, 0.4436, 0.5921], ["O", 0.6866, 0.1046, 0.6633], ["Be", 0.4854, 0.814, 0.6162], ["Hf", 0.4992, 0.3504, 0.4251], ["O", 0.2354, 0.3684, 0.6429], ["O", 0.8621, 0.4295, 0.4282], ["O", 0.3181, 0.1377, 0.6349], ["O", 0.4984, 0.0064, 0.0204], ["Be", 0.9601, 0.7814, 0.4038], ["Be", 0.0392, 0.6181, 0.1836], ["Be", 0.0728, 0.9631, 0.2944], ["Be", 0.1557, 0.6571, 0.3758]]}, "run_times": ["r²SCAN and HSE06 on the channel's crystal in our DFT code (8 atoms): 26 s on 16 vCPUs (Intel Xeon).", "melt, quench and vibrations of the glass with PET-MAD, 6 runs (141 atoms): 4,063 to 6,472 s each on 4 vCPUs (AMD EPYC).", "r²SCAN relaxation of the glass in our DFT code, 6 runs (141 atoms): 141 to 442 s each on 16 vCPUs (AMD EPYC, Intel Xeon).", "levels of the glass in our DFT code, once with HSE06 and twice with dielectric-dependent PBE0, 6 runs (141 atoms): 190 to 374 s each on 16 vCPUs (AMD EPYC).", "melt and quench of the insulator on the channel with PET-MAD, 10 runs (259 atoms): 1,436 to 1,662 s each on 16 vCPUs (AMD EPYC).", "r²SCAN relaxation of the stack in our DFT code, 10 runs (259 atoms): 116 to 471 s each on 16 vCPUs (AMD EPYC, Intel Xeon)."]}